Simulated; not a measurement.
{"formula": "CaRu3B2", "space_group": "P6/mmm", "property": "magnetic moments under pressure", "method": {"name": "r²SCAN, from cells of slightly less and more volume with the shape and atoms relaxed, at 0 K", "program": "dft", "known_error": "In our tests of r²SCAN on three strongly magnetic metals, the net moment's fall with pressure was within 12% of the measured one in two of them, but three times too small in YFe₂, and in 29 crystals whose d ln m/d ln V was 1 or more, another meta-GGA found no magnetic order in half, and typically differed by a factor of two in the rest."}, "caution": "Some of these results are doubtful; see the notes after them.", "structure": {"cell": {"a": 5.583, "c": 2.929}, "sites": [["Ca", "1a", 0, 0, 0], ["Ru", "3g", 0.5, 0, 0.5], ["B", "2c", "1/3", "2/3", 0]], "relaxed_in": "r²SCAN", "starting_structure": "a calculated one, made by putting other elements into a structure from the Materials Project or the Crystallography Open Database and relaxing it with the learned potential PET-OMat"}, "values": {"log_moment_slope_with_log_volume": null, "hydrostatic_bulk_modulus_GPa": 204}, "ground_state": {"method": "r²SCAN", "program": "dft", "energy_above_hull_meV_per_atom": 59, "magnetic_order": "ferromagnetic", "kind_of_order_is_decided_in_this_method": false}, "notes_on_the_results": {"notes": ["With 2% less and more volume (steps of 0.02 in ln V), and the shape and atoms relaxed, in the same magnetic order, the pressure changes by +4.21 and −3.93 GPa, which is a bulk modulus of 204 GPa. Each 1% of volume changes a by 0.38% and c by 0.25%.", "The integral of the spin density's size, which is 0.31 μB per atom, changes by −6.42% when squeezed and by +3.82% when stretched. Those make no single slope, as where the spin state changes. The squeezed side alone gives a d ln m/d ln V of 3.21 and the stretched side 1.91, and neither counts as a result.", "The remaining notes are on the crystal's structure and ground state.", "The magnetic order is undecided, since the lowest states are too close to rank with confidence. DFT often gives a metal weak moments that the real one lacks, so this one's may not be real.", "The ground state leaves out spin–orbit coupling, which is strong on Ru, and can change or remove the moments, and with them the order and any gap."]}, "run_times": {"this_property": ["r²SCAN relaxation in a fixed cell, 7 runs (6 atoms, 1,377 k-points, spin-polarised, 1 step): 6 to 10 s each on 16 vCPUs, summing to 54 s."]}}